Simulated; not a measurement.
{"formula": "C8H2Mn2O6", "space_group": "R-3", "property": "surface energy and band edges", "of": {"face": "(1 1 -2 0)", "terminations": ["Mn, with O at 0.39 Å beneath it as cut", "MnO, with O at 0.94 Å beneath it as cut"]}, "method": {"name": "r²SCAN+rVV10 on a slab, with HSE06 for the band edges that are marked so", "program": "dft", "known_error": "Magnets with a gap are untested, and on ten faces of other crystals ionisation energies were on average 0.8 eV too low in r²SCAN and 0.4 eV off in HSE06, and up to 1.7 and 1.1 too low."}, "notes": ["The slab was started in the crystal's magnetic order, and no other was tried at the face.", "The band edges are the crystal's own, and leave out the face's states in the gap, which either side may hold.", "The moments are sizes, for each element's outermost atoms, however deep those lie. Each is within a sphere whose radius is about 0.4 of its atom's shortest bond, so a change in that bond at the face changes the value by that alone.", "The cut breaks 5.7 Mn–O (2.09 to 2.18 Å) bonds per nm², for the two new faces together.", "The slab's two sides differ, so its energy and stress are their means, and any pair of numbers is in the order of the terminations.", "The slab's atoms weren't shaken in DFT, so any distortion that orders the orbitals at the face may have been missed. In our tests with a U on six faces whose ions have a choice of orbitals, shaking lowered two surface energies, by 12 and 23%.", "The slab is bare and stoichiometric. A learned potential (PET-OMat) chose its cut and starting positions, from which r²SCAN+rVV10 relaxed it, with its middle held. A reconstruction may have been missed.", "The remaining notes are on the crystal's structure and ground state.", "Without a U, the gap in r²SCAN+rVV10 of a compound with moments on an open d shell can be several times too narrow.", "r²SCAN+rVV10 can choose the wrong magnetic order, or give one to a crystal that really has none."], "caution": "Some of these results are doubtful; see the notes after them.", "values": {"mean_surface_energy_J_per_m2": 0.31, "ionisation_energy_eV": [4.86, 4.64], "electron_affinity_eV": [3.13, 2.91], "ionisation_energy_hse06_eV": [5.62, 5.37], "electron_affinity_hse06_eV": [2.76, 2.52], "filled_surface_states_above_valence_top_eV": 0.19, "empty_surface_states_below_conduction_bottom_eV": 0.16, "mean_tensile_surface_stress_averaged_over_directions_N_per_m": 0.2, "outer_atoms_move_out_from_slab_middle_A": [{"Mn": -0.76}, {"O": -0.62, "Mn": -0.61}], "moment_within_spheres_of_topmost_atoms_μB": [{"Mn": 3.86}, {"Mn": 3.77}], "their_moment_within_spheres_in_the_crystal_μB": [{"Mn": 4.05}, {"Mn": 4.05}]}, "structure": {"cell": {"a": 26.201, "c": 7.004}, "sites": [["Mn", "18f", 0.0276, 0.3822, 0.3642], ["H", "18f", 0.0287, 0.5254, 0.6638], ["C", "18f", 0.0067, 0.4605, 0.8815], ["C", "18f", 0.0099, 0.5548, 0.9243], ["C", "18f", 0.016, 0.4222, 0.748], ["C", "18f", 0.016, 0.5144, 0.8118], ["O", "18f", 0.0082, 0.3728, 0.8105], ["O", "18f", 0.0203, 0.6057, 0.8445], ["O", "18f", 0.0312, 0.4383, 0.5779]], "relaxed_in": "r²SCAN+rVV10", "starting_structure": "a measured one from the Crystallography Open Database", "slab": {"atoms": 216, "thickness_A": 26.2, "surface_cell": {"a": 14.01, "b": 15.83, "gamma": 72.8}}}, "ground_state": {"method": "r²SCAN+rVV10", "program": "dft", "energy_above_hull_meV_per_atom": 270, "magnetic_order": "antiferromagnetic"}, "notes_on_the_results": {"notes": ["Relaxing moves O atoms by up to 1.7 Å, so the values are of a face that has rearranged, and may no longer end as it was cut."]}, "run_times": {"this_property": ["The learned potential PET-OMat, first guess at the structure, which DFT may not use (108 atoms): 21 s on 4 vCPUs (AMD EPYC).", "The learned potential PET-OMat, screening and relaxations of candidate slabs, 4 runs: from 8 s (at most 96 atoms) to 5.0 min (at most 200 atoms, 2 faces) on 16 vCPUs, summing to 10 min.", "r²SCAN+rVV10 single point, 13 runs (spin-polarised): from 42 s (108 atoms, 2×2×2 k-mesh) to 20 min (216 atoms, 4 k-points, cell with vacuum) on 16 vCPUs, summing to 91 min.", "r²SCAN+rVV10 single point (216 atoms, 16 k-points, spin-polarised, cell with vacuum): 32 min on 32 vCPUs (Intel Xeon).", "r²SCAN+rVV10 relaxation in a fixed cell, 4 runs (108 atoms, spin-polarised, cell with vacuum): from 6.0 min (4 k-points, 13 steps) to 13 min (4 k-points, 11 steps) on 16 vCPUs (Intel Xeon), summing to 42 min.", "r²SCAN+rVV10 relaxation in a fixed cell, 3 runs (216 atoms, spin-polarised, cell with vacuum): from 11 min (4 k-points, 7 steps) to 32 min (9 k-points, 8 steps) on 32 vCPUs (Intel Xeon), summing to 55 min.", "r²SCAN+rVV10 single point with band energies, 3 runs (4 k-points, spin-polarised): from 51 s (108 atoms, bands at 1 k-point) to 25 min (216 atoms, bands at 14 k-points, cell with vacuum) on 16 vCPUs (Intel Xeon), summing to 47 min.", "r²SCAN+rVV10 single point with band energies (216 atoms, 16 k-points, bands at 14 k-points, spin-polarised, cell with vacuum): 64 min on 32 vCPUs (Intel Xeon).", "HSE06 single point (108 atoms, 2 k-points, spin-polarised): 76 s on 32 vCPUs (AMD EPYC).", "HSE06 single point, 3 runs (108 atoms, spin-polarised, cell with vacuum): from 5.2 min (1 k-point) to 16 min (4 k-points) on 16 vCPUs, summing to 27 min.", "Together these used 139 vCPU-hours.", "These runs were for 3 cuts of its faces together."]}}